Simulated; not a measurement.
{"formula": "V2Co2Pt", "space_group": "P4/mbm", "property": "magnetic ordering temperature, exchange couplings and magnons", "method": {"name": "r²SCAN linear response, with a classical Monte Carlo", "program": "The DFT code and UppASD 6.0.2"}, "notes": ["The spins are turned slightly, with all the electrons free to relax, and the energy is mapped on E = −Σ J e·e over pairs of unit vectors, so a positive J favours parallel spins.", "The Curie–Weiss temperature is much rougher than an ordering temperature, and can have the wrong sign where couplings compete.", "A coupling's neighbours are the number of such pairs that an atom of its first site has, on average.", "The values leave out spin–orbit coupling.", "The remaining notes are on the crystal's structure and ground state.", "r²SCAN puts the magnetic metals Cr, Fe and Co too low in energy beside many of their compounds, so one that has been made can seem unstable, most of all where that element is among its competing phases.", "r²SCAN can give a metal moments that are too large, or that the real one lacks, and can choose the wrong order."], "caution": "Some of these results are doubtful; see the notes after them.", "structure": {"cell": {"a": 6.658, "c": 2.76}, "sites": [["V", "4g", 0.1705, 0.6705, 0], ["Co", "4h", 0.3709, 0.8709, 0.5], ["Pt", "2b", 0, 0, 0.5]], "relaxed_in": "r²SCAN", "starting_structure": "a calculated one from the Alexandria database"}, "values": {"neel_temperature_K": 128, "mean_field_temperature_K": 210, "curie_weiss_temperature_K": 152, "model_keeps_the_order": true, "magnon_bandwidth_meV": 229, "fastest_magnon_speed_km_per_s": 38, "mean_spins_by_hirshfeld_partitioning_μB": {"Co": 0.69}, "chief_couplings": [{"pair": "Co–Co", "distance_Å": 2.43, "neighbours": 1, "spins": "parallel", "J_meV": -0.17}, {"pair": "Co–Co", "distance_Å": 2.76, "neighbours": 2, "spins": "parallel", "J_meV": 15.0}, {"pair": "Co–Co", "distance_Å": 3.68, "neighbours": 2, "spins": "parallel", "J_meV": 1.4}, {"pair": "Co–Co", "distance_Å": 3.7, "neighbours": 4, "spins": "opposed", "J_meV": 0.9}, {"pair": "Co–Co", "distance_Å": 4.61, "neighbours": 8, "spins": "opposed", "J_meV": -1.4}, {"pair": "Co–Co", "distance_Å": 5.23, "neighbours": 2, "spins": "parallel", "J_meV": -1.1}, {"pair": "Co–Co", "distance_Å": 5.52, "neighbours": 2, "spins": "parallel", "J_meV": 6.3}, {"pair": "Co–Co", "distance_Å": 8.28, "neighbours": 2, "spins": "parallel", "J_meV": 1.0}]}, "ground_state": {"method": "r²SCAN", "program": "dft", "energy_above_hull_meV_per_atom": 84, "magnetic_order": "antiferromagnetic", "kind_of_order_is_decided_in_this_method": null}, "notes_on_the_results": {"notes": ["In this calculation it is a metal. The spins of Co are given the atoms' own moments, by Hirshfeld's partitioning, since the DFT code's figure for the moment that turns with each is much smaller, or of the other sign. The magnons depend on that choice, and are rough.", "All of one atom's couplings add up to: Co +54.3 meV. In such a sum each counts as positive where it favours this order. The model fades them out between 12 and 24 Å, and each sum is of the faded ones, though the chief couplings are given whole. In the model, parallel spins lie 7.5 meV per spin above this order, with the structure held.", "In the model this order is stable against every small turn, so no spiral, canting or other order lies lower.", "Moments this small change their size as they turn, which the model leaves out, so the temperatures may be wrong by a factor of two or more.", "The magnons are from linear spin-wave theory without anisotropy. The long waves' speed in the slowest direction couldn't be settled. The higher magnons would be broadened by the electrons' spin flips. The model holds these small moments at a fixed size, so its magnons may be far off.", "The response is on a k-mesh of 768 points, with a smearing of 0.1 eV.", "A metal's distant couplings converge slowly. In our test on 142 metals of up to 16 atoms, by the force theorem, a k-mesh 1.5 times as fine, with the couplings faded out by 36 Å, changed the mean-field temperature by a median 1%. It changed those stiffnesses and magnon speeds that we would give as values by a median 3%, and one in ten by over 14%, and it reversed the order's stability against small turns in 9 of the metals.", "The remaining notes are on the crystal's structure and ground state.", "Whether the kind of order is decided isn't given, since it didn't pass our checks."]}, "run_times": {"this_property": ["r²SCAN single point (10 atoms, 112 k-points, spin-polarised, light settings): 12 s on 4 vCPUs (Intel Xeon).", "r²SCAN single point with exchange couplings (10 atoms, 768 k-points, spin-polarised): 11 min on 16 vCPUs (Intel Xeon).", "UppASD, classical Heisenberg Monte Carlo temperature scan with the model's ground state and spin waves (4 spins and 3,734 couplings per cell, supercells of some thousands of spins): 5.0 min on 4 vCPUs (Intel Xeon).", "Together these used 3.2 vCPU-hours."]}}